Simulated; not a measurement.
{"formula": "Sr2CoGa3", "space_group": "P6_3/mmc", "property": "relaxed structure and formation energy", "method": {"name": "r²SCAN", "program": "dft", "known_error": "On magnetic metals in our tests, it missed measured formation enthalpies by 0.08 eV per atom and volumes by 2% on average. Its competing phases and elements may have used any of our builds. Put on one zero, their energies agreed within 0.13 meV per atom in nine of ten, but about one magnetic run in fifty ended in another state."}, "notes": ["A learned potential took the relaxation's first steps, and DFT finished it. No distortion of lower symmetry was looked for, except any that an order of spins or orbitals brings, so the crystal may be unstable against one.", "The hull is built from a list of measured and predicted phases of these elements, in the same method. Most of those were relaxed by a learned potential and then loosely by DFT, which in a few left the potential's cell as it was.", "In our tests the cohesive energies of 22 transition metals missed by 0.4 eV per atom on average, and a compound carries its elements' errors in proportion.", "The states at the Fermi level are averaged over about 0.1 eV.", "Our list of phases has no other structure of this formula, so none was compared.", "r²SCAN puts the magnetic metals Cr, Fe and Co too low in energy beside many of their compounds, so one that has been made can seem unstable, most of all where that element is among its competing phases. In our tests, the formation energies of CoSb, Co₂P, Zr₂Co, HfCo₂, FeGe, FeSi and Cr₃Si lay about 0.1 to 0.2 eV per atom above measured ones, but those of Pt's alloys with Cr or Fe (CrPt₃, FePt, FePt₃ and Fe₃Pt) lay about as far below.", "r²SCAN can give a metal moments that are too large, or that the real one lacks, and can choose the wrong order."], "structure": {"cell": {"a": 5.957, "c": 8.499}, "sites": [["Sr", "4f", "1/3", "2/3", 0.05], ["Co", "2a", 0, 0, 0], ["Ga", "6h", 0.8521, 0.7042, 0.25]], "relaxed_in": "r²SCAN", "before_relaxation": {"source": "a calculated one from the Alexandria database", "space_group": "P6_3/mmc", "cell": {"a": 5.902, "c": 8.623}, "sites": [["Sr", "4f", "1/3", "2/3", 0.0491], ["Co", "2a", 0, 0, 0], ["Ga", "6h", 0.8508, 0.7016, 0.25]]}}, "values": {"formation_energy_eV_per_atom": -0.292, "energy_above_hull_meV_per_atom": 176, "cohesive_energy_eV_per_atom": 3.1, "band_gap_eV": 0.0, "states_at_fermi_level_per_eV_per_atom": 0.47, "unenhanced_sommerfeld_coefficient_mJ_per_K2_per_mol_of_atoms": 1.1, "density_g_per_cm3": 5.64, "volume_Å3_per_atom": 21.77, "magnetic_order": "antiferromagnetic", "kind_of_order_is_decided_in_this_method": true, "net_moment_μB_per_formula_unit": 0.0, "dimensions_of_bonding": 3, "is_polar": false, "nearest_neighbours_Å": {"Co–Ga": 2.62, "Sr–Ga": 3.19}, "neighbours": {"Sr": "9 Ga (3 at 3.19 and 6 at 3.44 Å), 4 Sr (1 at 3.40 and 3 at 3.54 Å) and 3 Co at 3.47 Å", "Co": "6 Ga at 2.62 Å and 6 Sr at 3.47 Å [icosahedron]", "Ga": "2 Co at 2.62 Å, 4 Ga (2 at 2.64 and 2 at 3.31 Å) and 6 Sr (2 at 3.19 and 4 at 3.44 Å) [distorted icosahedron]"}, "lowest_mixture_of_other_formulas": [{"formula": "SrGa2", "space_group": "P6/mmm", "share_of_atoms": 0.556, "formation_energy_eV_per_atom": -0.602, "structure_is_from": "the Materials Project"}, {"formula": "Sr8Ga7", "space_group": "P2_13", "share_of_atoms": 0.278, "formation_energy_eV_per_atom": -0.481, "structure_is_from": "the Materials Project"}, {"formula": "Co", "share_of_atoms": 0.167}], "energy_above_that_mixture_meV_per_atom": 176}, "notes_on_the_results": {"notes": ["The formation energy is relative to fcc Sr (ferromagnetic in r²SCAN, unlike the real metal; the moments lower that metal by about 8 meV per Sr atom), ferromagnetic fcc Co (lower in r²SCAN than its usual form) and α-Ga."]}, "run_times": {"relaxation_and_ground_state": ["The learned potential PET-OMat, first guess at the structure, which DFT may not use (12 atoms): 12 s on 4 vCPUs (AMD EPYC).", "r²SCAN single point, 5 runs (12 atoms, spin-polarised): from 19 s (48 k-points) to 2.8 min (288 k-points, light settings) on 4 vCPUs (Intel Xeon), summing to 7.7 min.", "r²SCAN single point, 2 runs (spin-polarised): 24 s (12 atoms, 486 k-points) and 78 s (24 atoms, 120 k-points, light settings) on 16 vCPUs.", "r²SCAN relaxation (12 atoms, 180 k-points, spin-polarised, 7 steps): 65 s on 16 vCPUs (AMD EPYC).", "r²SCAN single point (12 atoms, 245 k-points, light settings): 39 s on 4 vCPUs (Intel Xeon).", "r²SCAN single point, 9 runs (spin-polarised): from 6 s (12 atoms, 245 k-points, light settings) to 2.5 min (24 atoms, 300 k-points) on 16 vCPUs, summing to 4.9 min.", "r²SCAN relaxation, 2 runs (spin-polarised, 5 steps): 34 s (24 atoms, 90 k-points) and 35 s (12 atoms, 245 k-points) on 16 vCPUs.", "r²SCAN single point with band energies (24 atoms, 300 k-points, bands at 114 k-points, spin-polarised): 3.8 min on 16 vCPUs (Intel Xeon).", "Together these used 3.9 vCPU-hours."]}}